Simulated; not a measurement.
{"formula": "Y3Al", "space_group": "Immm", "property": "optical response and colour of a metal", "method": {"name": "r²SCAN", "program": "dft", "known_error": "In our tests on 21 metals, its reflectance near 633 nm missed the measured one by 4 percentage points in the median, but by 19 to 28 in copper, TiN and AuAl₂, and in an earlier test by 38 in VN."}, "notes": ["The spectrum is that of independent particles, without local fields or spin–orbit coupling. The free electrons' damping isn't calculated, but taken as 0.1 eV. The transitions between bands are smeared by 0.1 eV, and their lifetimes, which would smooth peaks and dips, are left out.", "A reflectance is a flat surface's at normal incidence, and the colour is that of its mirror reflection in daylight. They and ε are means over polarisations. The film is free-standing and has that mean ε, and the sunlight is AM1.5G. The sphere is far smaller than the wavelength, and a value for a range is a mean over photon energy.", "The lowest plasmon is taken as the first energy at which ε₁ rises through zero with an ε₂ under 2, or under 5 if that zero is sharp. The strongest peak of energy loss can lie far higher. Over 8 eV ε₁ often grazes zero, so the plasmon can be many eV wide, and another zero could have counted. Its energy hasn't been tested against measurement."], "structure": {"cell": {"a": 3.793, "b": 5.263, "c": 11.372}, "sites": [["Y", "2a", 0, 0, 0], ["Y", "4j", 0.5, 0, 0.2855], ["Al", "2c", 0.5, 0.5, 0]], "relaxed_in": "r²SCAN", "starting_structure": "a calculated one from the Alexandria database"}, "values": {"unscreened_plasma_energy_of_free_electrons_eV": 3.03, "least_unscreened_plasma_energy_over_polarisations_eV": 2.62, "polarisation_of_plasmon_and_onset": "along a", "lowest_plasmon_eV": 12.74, "interband_onset_eV": null, "reflectance_percent": {"450 nm": 55, "550 nm": 54, "633 nm": 52, "650 nm": 52}, "permittivity_at_633_nm": {"ε1": 1.3, "ε2": 18}, "interband_ε2": {"0.5 eV": 55, "0.75 eV": 38, "1 eV": 32, "1.25 eV": 20, "1.5 eV": 18, "2 eV": 18, "3 eV": 12, "5 eV": 5.7}, "colour_CIELAB": {"L*": 78, "a*": -1, "b*": -1, "C*": 1}, "sunlight_absorbed_by_an_opaque_piece_percent": 44, "daylight_through_a_10_nm_film_percent": 24, "width_of_hyperbolic_range_eV": 0.0, "absorption_of_a_small_sphere_in_water_um2_per_um3": {"400 to 700 nm": 17, "700 to 1350 nm": 6.4}, "mean_interband_ε2_from_800_to_2500_nm": 31}, "ground_state": {"method": "r²SCAN", "program": "dft", "energy_above_hull_meV_per_atom": 34, "magnetic_order": "none"}, "notes_on_the_results": {"notes": ["The free electrons' plasma energy is 3.03 eV (3.4 along a, 3.0 along b and 2.6 along c). The plasmon is given for light polarised along a, where the crystal conducts best. That polarisation's ε₁ first rises through zero at 0.67 eV, but with an ε₂ of 31 that is too damped to count as a plasmon. The lowest zero that is sharp, or has little loss, is the plasmon at 12.74 eV.", "Up to 8 eV, the mean ε₂ of the transitions between bands has a local peak of 4.2 at 6.7 eV. For light polarised along a, the ε₂ of the transitions between bands is already over 1 at 0.3 eV, the lowest energy that is looked at, so no onset is given. A clear window, in which it stays under 1 just above the plasmon, is looked for only where the plasmon lies under 5 eV.", "At 633 nm, by axis, ε is −1.5 + 20i along a, 6.4 + 20i along b and −1.0 + 15i along c. Depending on the polarisation, it reflects 55% along a, 49% along b and 50% along c, a contrast of 6 points.", "The absorption of a small sphere of it in water has no strong, clear peak between 0.5 and 5 eV, but rises to 86 μm² per μm³ by 5 eV. The sphere's plasmon needs ε₁ near −3.5 and a small ε₂.", "From 1.74 eV to 2.24 eV, ε₁ is negative for one polarisation and positive for another, and that is the widest of several such stretches. But to count as hyperbolic it has to be larger in size than ε₂ in both, and no such range is 0.05 eV wide. Within that stretch it comes nearest at 2.14 eV, where ε is −2.6 + 18i along a, 3.8 + 25i along b and 0.29 + 15i along c."]}, "run_times": {"this_property": ["r²SCAN single point with independent-particle optics (4 atoms, 540 k-points, 270-point k-mesh for the optics, 66 bands, k·p interpolation between the k-points): 45 s on 4 vCPUs (AMD EPYC)."]}}